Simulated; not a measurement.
{"formula": "Li4MnPdO6", "space_group": "C2", "property": "relaxed structure and formation energy", "method": {"name": "r²SCAN+U (U = 1.7 eV on Mn)", "program": "dft", "known_error": "On oxides and halides with a U in our tests, it missed measured formation enthalpies by 0.03 eV per atom and volumes by 1% on average. Its competing phases and elements may have used any of our builds. Put on one zero, their energies agreed within 0.13 meV per atom in nine of ten, but about one magnetic run in fifty ended in another state."}, "notes": ["A learned potential took the relaxation's first steps, and DFT finished it. No distortion of lower symmetry was looked for, except any that an order of spins or orbitals brings, so the crystal may be unstable against one.", "The hull is built from a list of measured and predicted phases of these elements, in the same method. Most of those were relaxed by a learned potential and then loosely by DFT, which in a few left the potential's cell as it was.", "The energies of the metals with a U, and of O₂, F₂ and Cl₂, each have a shift that is fitted to measured formation enthalpies.", "A label such as Li1 counts that element's sites, in the structure's order.", "The formation energy is relative to bcc Li, Mn's fitted energy, fcc Pd (ferromagnetic in r²SCAN, unlike the real metal; the moments lower that metal by about 10 meV per Pd atom) and O₂'s fitted energy.", "Our list of phases has no other structure of this formula, so none was compared.", "In our tests on oxides, the gap in r²SCAN with a U missed measured ones by 0.5 eV on average, and was about as often too wide as too narrow.", "r²SCAN+U can choose the wrong magnetic order, or give one to a crystal that really has none."], "caution": "Some of these results are doubtful; see the notes after them.", "values": {"formation_energy_eV_per_atom": -1.852, "energy_above_hull_meV_per_atom": 5, "band_gap_eV": 2.07, "gap_is_direct": false, "least_direct_gap_eV": 2.3, "density_g_per_cm3": 4.58, "volume_Å3_per_atom": 8.61, "magnetic_order": "ferromagnetic", "kind_of_order_is_decided_in_this_method": false, "net_moment_μB_per_formula_unit": 3.0, "dimensions_of_bonding": 3, "is_polar": true, "nearest_neighbours_Å": {"Mn–O": 1.91, "Pd–O": 2.0, "Li–O": 2.03}, "neighbours": {"Li1, Li2 and Li3": "6 O at 2.03 to 2.20 Å [LiO₆ octahedron, angles 81 to 99°]", "Li4": "6 O (4 at 2.07 and 2 at 2.08 Å) [LiO₆ octahedron, angles 83 to 95°]", "Mn": "6 O (4 at 1.91 and 2 at 1.92 Å) [MnO₆ octahedron]", "Pd": "6 O (2 at 2.00 and 4 at 2.01 Å) [PdO₆ octahedron, angles 82 to 93°]", "O1, O2 and O3": "1 Mn at 1.91 to 1.92 Å, 1 Pd at 2.00 to 2.01 Å and 4 Li at 2.03 to 2.20 Å"}, "shortest_distances_of_other_pairs_Å": {"Li–Li": 2.81, "Li–Mn": 2.89, "Li–Pd": 2.89, "Mn–Pd": 2.89}, "lowest_mixture_of_other_formulas": [{"formula": "Li2MnO3", "space_group": "C2/m", "share_of_atoms": 0.5, "formation_energy_eV_per_atom": -2.198, "structure_is_from": "the Materials Project"}, {"formula": "Li2PdO3", "space_group": "C2/m", "share_of_atoms": 0.5, "formation_energy_eV_per_atom": -1.517, "structure_is_from": "the Materials Project"}], "energy_above_that_mixture_meV_per_atom": 5}, "structure": {"cell": {"a": 5.013, "b": 8.674, "c": 5.043, "beta": 109.51}, "sites": [["Li", "2a", 0, 0, 0], ["Li", "2a", 0, 0.3245, 0], ["Li", "2a", 0, 0.6616, 0], ["Li", "2b", 0, 0.1622, 0.5], ["Mn", "2b", 0, 0.4953, 0.5], ["Pd", "2b", 0, 0.8289, 0.5], ["O", "4c", 0.2257, 0.6552, 0.7318], ["O", "4c", 0.2373, 0.4899, 0.2724], ["O", "4c", 0.2422, 0.3417, 0.7297]], "relaxed_in": "r²SCAN+U (U = 1.7 eV on Mn)", "before_relaxation": {"source": "a calculated one from the Open Quantum Materials Database", "space_group": "C2", "cell": {"a": 5.024, "b": 8.686, "c": 5.035, "beta": 109.63}, "sites": [["Li", "2a", 0, 0, 0], ["Li", "2a", 0, 0.322, 0], ["Li", "2a", 0, 0.6619, 0], ["Li", "2b", 0, 0.1613, 0.5], ["Mn", "2b", 0, 0.4946, 0.5], ["Pd", "2b", 0, 0.8282, 0.5], ["O", "4c", 0.2303, 0.6542, 0.7358], ["O", "4c", 0.2367, 0.4906, 0.2683], ["O", "4c", 0.2422, 0.3395, 0.7343]]}}, "notes_on_the_results": {"notes": ["Through their 6 O, Li1 to Li3 each share edges with 8 Li, 2 Mn and 2 Pd, and corners with 2 Li (Li–O–Li 172 to 173°), 2 Mn and 2 Pd. Through its 6 O, Li4 shares edges with 6 Li, 3 Mn and 3 Pd, and corners with 6 Li (Li–O–Li 172 to 173°). Through its 6 O, Mn shares edges with 9 Li and 3 Pd, and corners with 6 Li. Through its 6 O, Pd shares edges with 9 Li and 3 Mn, and corners with 6 Li.", "The relaxed crystal is itself among the listed phases, one from OQMD.", "The magnetic order is undecided, since the lowest states are too close to rank with confidence.", "The gap depends on the order: in r²SCAN+U and on the same k-points, another state, with opposed spins and no net moment, has a gap that is 0.11 eV wider.", "Occupations of the d shells' natural orbitals, out of 1 for each spin, with U = 1.7 eV on Mn: Mn, majority 1.00, 0.99 × 2, 0.49 × 2 and minority 0.33, 0.32, 0.13 × 2, 0.12.", "The band gap is indirect, from the zone-boundary point k = (0, 1, 0) to a point near k = (0.16, 1, 0.37). Both edges of the gap belong to the majority spin. The least direct gap within one spin lies at a point near k = (0.12, 0.97, 0.41). Here k is in the reciprocal axes of the conventional cell."]}, "run_times": {"relaxation_and_ground_state": ["The learned potential PET-OMat, first guess at the structure, which DFT may not use (12 atoms): 11 s on 4 vCPUs (AMD EPYC).", "r²SCAN+U single point, 10 runs: from 17 s (12 atoms, 100 k-points, spin-polarised) to 73 s (24 atoms, 48 k-points, spin-polarised, light settings) on 4 vCPUs (Intel Xeon), summing to 4.6 min.", "r²SCAN+U single point, 7 runs (spin-polarised): from 7 s (24 atoms, 48 k-points, light settings) to 70 s (48 atoms, 128 k-points) on 16 vCPUs, summing to 3.4 min.", "r²SCAN+U relaxation (12 atoms, 100 k-points, spin-polarised, 6 steps): 9 s on 16 vCPUs (AMD EPYC).", "r²SCAN+U single point with band energies, 3 runs (12 atoms, 8×8×8 k-mesh, spin-polarised): from 10 s (bands at 150 k-points) to 26 s (bands at 34 k-points) on 16 vCPUs, summing to 47 s.", "Together these used 88 vCPU-minutes."]}}